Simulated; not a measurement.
{"formula": "RbH2PO2", "space_group": "Pnma", "property": "Seebeck coefficient against doping and temperature", "of": {"carriers": "holes"}, "method": {"name": "Boltzmann equation at a constant relaxation time, on r²SCAN's bands with spin–orbit coupling", "program": "The DFT code and BoltzTraP2 26.3.1", "known_error": "In our only tests with gaps over 1 eV in r²SCAN, on three oxides and TiCoSb, whose gaps reach 2.2 eV, it fell short of all 14 measured coefficients, typically by a third."}, "notes": ["BoltzTraP2 interpolated the bands from 98 k-points that symmetry leaves distinct, and misses further points near the edges by about 1 meV.", "Each mass is that of one parabolic band with as many holes and the same conductivity or Seebeck coefficient.", "The values without an axis are for grains of all orientations side by side.", "While one sign of carrier conducts, the coefficient depends on how the relaxation time changes with energy, and not on its length. The second set of values has scattering in proportion to the density of states, which in doped crystals missed measurements by more, nearly always falling short, and sometimes had the wrong sign.", "Doping only moves the Fermi level in the static crystal's bands, which is crude at 10²¹ per cm³. Phonon drag and polarons are left out, and whether the crystal can be so doped or so heated isn't calculated.", "The remaining notes are on the crystal's structure and ground state.", "The gap in r²SCAN is typically 20 to 30% too narrow, by our tests."], "caution": "Some of these results are doubtful; see the notes after them.", "values": {"net_doping_per_cm3": [1e+18, 1e+19, 1e+20, 1e+21], "seebeck_coefficient_microvolt_per_K": {"300 K": [778, 580, 381, 180], "600 K": [806, 607, 408, 205], "900 K": [822, 624, 425, 223]}, "seebeck_coefficient_with_scattering_by_density_of_states_microvolt_per_K": {"300 K": [777, 578, 380, 183], "600 K": [807, 608, 409, 206], "900 K": [823, 625, 426, 224]}, "seebeck_coefficient_by_axis_microvolt_per_K": {"a": {"300 K": [783, 584, 386, 185], "600 K": [807, 609, 410, 206], "900 K": [820, 621, 422, 220]}, "b": {"300 K": [764, 566, 367, 166], "600 K": [800, 602, 403, 202], "900 K": [828, 629, 431, 231]}, "c": {"300 K": [766, 567, 369, 168], "600 K": [804, 605, 406, 205], "900 K": [834, 635, 437, 238]}}, "conductivity_over_relaxation_time_1e18_per_ohm_m_s": {"300 K": [0.0044, 0.044, 0.44, 4.3], "600 K": [0.0035, 0.035, 0.35, 3.3], "900 K": [0.0028, 0.028, 0.27, 2.6]}, "conductivity_over_relaxation_time_by_axis_1e18_per_ohm_m_s": {"a": {"300 K": [0.0099, 0.099, 0.98, 9.7], "600 K": [0.0081, 0.081, 0.8, 7.7], "900 K": [0.0063, 0.063, 0.63, 6.0]}, "b": {"300 K": [0.0021, 0.021, 0.2, 1.9], "600 K": [0.0015, 0.015, 0.15, 1.4], "900 K": [0.0012, 0.012, 0.12, 1.1]}, "c": {"300 K": [0.0013, 0.013, 0.13, 1.2], "600 K": [0.00098, 0.0098, 0.097, 0.91], "900 K": [0.00078, 0.0078, 0.078, 0.74]}}, "fermi_level_below_the_valence_band_top_eV": {"300 K": [-0.18, -0.12, -0.06, 0.01], "600 K": [-0.4, -0.28, -0.16, -0.04], "900 K": [-0.64, -0.46, -0.28, -0.09]}, "conductivity_mass_in_electron_masses": {"300 K": [6.4, 6.4, 6.4, 6.6], "600 K": [8.0, 8.0, 8.0, 8.4], "900 K": [10, 10, 10, 11]}, "seebeck_mass_in_electron_masses": {"300 K": [9.1, 9.1, 9.0, 8.1], "600 K": [5.6, 5.6, 5.6, 5.0], "900 K": [4.2, 4.2, 4.2, 3.9]}, "highest_power_factor_over_relaxation_time_1e10_W_per_m_K2_s": {"300 K": 14, "600 K": 14, "900 K": 13}, "doping_at_that_power_factor_per_cm3": {"300 K": 1e+21, "600 K": 1e+21, "900 K": 1e+21}, "seebeck_coefficient_at_that_power_factor_microvolt_per_K": {"300 K": 184, "600 K": 205, "900 K": 223}, "gap_of_these_bands_eV": 5.78}, "structure": {"cell": {"a": 7.887, "b": 6.444, "c": 7.528}, "sites": [["Rb", "4c", 0.1293, 0.25, 0.1394], ["H", "4c", -0.0177, 0.25, 0.5547], ["H", "4c", 0.2613, 0.25, 0.5509], ["P", "4c", 0.1232, 0.25, 0.6725], ["O", "8d", 0.1251, 0.0492, 0.7746]], "relaxed_in": "r²SCAN", "starting_structure": "a measured one from the Crystallography Open Database"}, "ground_state": {"method": "r²SCAN", "program": "dft", "energy_above_hull_meV_per_atom": 37, "magnetic_order": "none"}, "notes_on_the_results": {"notes": ["The holes are so heavy that they may hop rather than move in bands, which the calculation assumes.", "The bands have a gap of 5.78 eV, against a gap of 5.78 eV without spin–orbit coupling.", "Within 0.3 eV of their top, the valence bands have maxima at the zone-boundary point k = (0, 0.5, 0.5) (one valley, shared by 2 bands), at the zone-boundary point k = (0.5, 0.5, 0) (one valley, 0.22 eV lower), at a point near k = (0.5, 0.25, 0.38) (one valley, 0.23 eV lower) and at the zone-boundary point k = (0.5, 0, 0.5) (one valley, 0.24 eV lower). Here k is in the reciprocal axes of the conventional cell. Valleys with a barrier of under 15 meV between them count as one.", "The highest power factor is sought among the dopings of 10¹⁷ to 10²¹ per cm³ that give the coefficient the carriers' own sign, and leave the Fermi level within 0.5 eV of the gap. At 600 and 900 K it is still rising at one of those limits."]}, "run_times": {"this_property": ["r²SCAN+SOC single point with band energies, 3 runs (24 atoms, 36 k-points): from 13 s (bands at 5 k-points) to 70 s (bands at 99 k-points) on 16 vCPUs (Intel Xeon), summing to 1.9 min.", "BoltzTraP2, band interpolation and Boltzmann transport (24 atoms, 20 bands, 98 irreducible k-points): 6 s on 4 vCPUs (AMD EPYC).", "BoltzTraP2, band interpolation and search for valleys (24 atoms, 20 bands, 98 irreducible k-points): 2 s on 4 vCPUs (AMD EPYC).", "Together these used 30 vCPU-minutes."]}}